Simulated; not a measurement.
{"formula": "C28H26CuN4O6", "space_group": "P-1", "property": "refractive index and optical absorption", "method": {"name": "r²SCAN+rVV10 by independent particles, moved to HSE06's gap, without excitons, local fields, phonons or spin–orbit coupling", "program": "dft", "known_error": "We have no test on magnets, and in our tests on 54 other crystals with direct gaps over 1.2 eV, it missed the refractive index measured below the gap by 3% on average."}, "notes": ["In a magnet one shift for all transitions is crude, and those within an ion's own shell, which colour many such crystals, are missing. Local fields, which are strong in a molecule or a molecular ion, would lower the index most along its bonds, and can halve the birefringence, though they hardly changed a carbonate's.", "The onsets share the error of HSE06's gap. In our tests on nine magnetic oxides of copper, HSE06's gap was always wider than the measured one, by 1.4 eV on average.", "Coordinates of k are in the reciprocal axes of the conventional cell.", "The remaining notes are on the crystal's structure and ground state.", "r²SCAN binds monovalent Cu in oxides too weakly against divalent Cu and the metal, by about 0.1 eV for each Cu atom in our test against measurement. So it makes Cu₂O unstable against CuO and Cu, though the real one is stable.", "Without a U, the gap in r²SCAN+rVV10 of a compound with moments on an open d shell can be several times too narrow.", "r²SCAN+rVV10 can choose the wrong magnetic order, or give one to a crystal that really has none."], "caution": "The crystal's structure or ground state is in some doubt; see the notes after the results.", "structure": {"cell": {"a": 7.737, "b": 8.908, "c": 9.396, "alpha": 72.68, "beta": 77.29, "gamma": 81.19}, "sites": [["N", "2i", 0.2425, 0.0656, 0.8923], ["N", "2i", 0.2402, 0.8094, 0.3025], ["H", "2i", 0.0134, 0.3485, 0.7066], ["H", "2i", 0.092, 0.1799, 0.3114], ["H", "2i", 0.0515, 0.5522, 0.847], ["H", "2i", 0.1933, 0.758, 0.2365], ["H", "2i", 0.2348, 0.6565, 0.745], ["H", "2i", 0.2596, 0.4943, 0.9098], ["H", "2i", 0.2596, 0.9556, 0.7236], ["H", "2i", 0.2521, 0.1872, 0.0453], ["H", "2i", 0.2897, 0.4729, 0.609], ["H", "2i", 0.3747, 0.3095, 0.2114], ["H", "2i", 0.471, 0.4585, 0.3594], ["H", "2i", 0.4436, 0.7335, 0.0702], ["H", "2i", 0.4359, 0.9802, 0.4014], ["Cu", "1a", 0, 0, 0], ["C", "2i", 0.0344, 0.2538, 0.5148], ["C", "2i", 0.0912, 0.3358, 0.5992], ["C", "2i", 0.1387, 0.2433, 0.3756], ["C", "2i", 0.1232, 0.7093, 0.9539], ["C", "2i", 0.1391, 0.8162, 0.4416], ["C", "2i", 0.1718, 0.5941, 0.859], ["C", "2i", 0.2487, 0.4076, 0.5435], ["C", "2i", 0.2953, 0.3161, 0.3204], ["C", "2i", 0.3302, 0.0221, 0.7682], ["C", "2i", 0.326, 0.153, 0.9461], ["C", "2i", 0.3503, 0.3991, 0.404], ["C", "2i", 0.4118, 0.8516, 0.2455], ["C", "2i", 0.5006, 0.0593, 0.6969], ["C", "2i", 0.4945, 0.197, 0.8815], ["O", "2i", 0.0316, 0.8373, 0.8966], ["O", "2i", 0.1729, 0.6795, 0.0774], ["O", "2i", 0.1914, 0.8718, 0.5272]], "relaxed_in": "r²SCAN+rVV10", "starting_structure": "a measured one from the Crystallography Open Database"}, "values": {"refractive_index_at_long_wavelengths": 1.75, "electronic_permittivity": 3.07, "refractive_index_at_589_nm": 1.79, "refractive_index_at_589_nm_by_polarisation": {"at 49° from b": 1.54, "at 27° from c": 1.86, "at 31° from a": 1.96}, "birefringence_at_long_wavelengths": 0.375, "birefringence_at_589_nm": 0.423, "abbe_number": 26, "onset_of_direct_absorption_at_1_per_μm_eV": 4.46, "onset_above_band_gap_eV": 0.4, "onset_of_direct_absorption_at_10_per_μm_eV": 5.05, "direct_absorption_at_589_nm_per_μm": 0, "efficiency_of_an_ideal_solar_cell_0.5_μm_thick_by_direct_absorption_percent": 0.0}, "ground_state": {"method": "r²SCAN+rVV10", "program": "dft", "energy_above_hull_meV_per_atom": 180, "magnetic_order": "ferromagnetic", "kind_of_order_is_decided_in_this_method": false}, "notes_on_the_results": {"notes": ["Every transition is moved up by 1.54 eV, which makes the least direct gap 4.15 eV, as in HSE06. The band gap in HSE06 is 4.06 eV, and without a phonon or the flip of a spin nothing is absorbed between the two.", "The transition across r²SCAN+rVV10's least direct gap, at the zone-boundary point k = (0.5, 0.5, 0), is forbidden or nearly so: its Kane energy 2|p|²/m is under 0.01 eV. The first transition at that point whose mean Kane energy is 1 eV or more lies 0.92 eV higher.", "Direct absorption that is under 1 per μm, but can still matter in a thick piece, begins at the least direct gap of 4.15 eV.", "Some polarisation reaches 1 per μm at 4.20 eV, and at 5.05 eV all of them do, a spread of 0.85 eV. The first polarisation lies at 48° from b and the last at 43° from c, 88° apart. In between, the strongest absorption falls back to 0.34 per μm, at 4.75 eV.", "Up to 11 eV, the mean ε₂, smoothed by 0.1 eV, has 6 peaks, of which the lowest in energy and the most prominent are 4.8 at 5.3 eV, 2.8 at 6.2 eV, 4.2 at 7.0 eV and 1.7 at 8.6 eV.", "The remaining notes are on the crystal's structure and ground state.", "Its volume ends 7% smaller than in the measured structure from which it began. The calculation leaves out thermal and zero-point expansion.", "The magnetic order is undecided, since the lowest states are too close to rank with confidence. The spins lie 7.7 Å or more apart and hardly couple, so they would be paramagnetic at all but the lowest temperatures."]}, "run_times": {"this_property": ["HSE06 single point with band energies (65 atoms, 12 k-points, bands at 7 k-points, spin-polarised): 2.0 min on 32 vCPUs (Intel Xeon).", "r²SCAN+rVV10 single point with independent-particle optics (65 atoms, 72 k-points, 257 bands, k·p interpolation between the k-points, spin-polarised): 5.8 min on 16 vCPUs (Intel Xeon).", "r²SCAN+rVV10 single point with independent-particle optics (65 atoms, 72 k-points, 1 k-point for the optics, 89 empty bands, spin-polarised): 4.8 min on 16 vCPUs (Intel Xeon).", "Together these used 3.9 vCPU-hours."]}}